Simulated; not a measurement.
{"formula": "Ag5Br8", "space_group": "C2/m", "property": "band gap", "method": {"name": "HSE06, without phonons or spin–orbit coupling", "program": "dft", "known_error": "In our tests HSE06 left no gap in two magnets that are measured to have one of about 1 eV or more."}, "notes": ["The calculation keeps the crystal's symmetry, so it could miss a gap that needs orbitals or charges to order, or atoms to pair.", "The remaining notes are on the crystal's structure and ground state.", "Without a U, r²SCAN+rVV10 can turn an insulating oxide or halide with moments into a metal.", "r²SCAN+rVV10 can give a metal moments that are too large, or that the real one lacks, and can choose the wrong order."], "structure": {"cell": {"a": 12.486, "b": 7.647, "c": 9.015, "beta": 126.73}, "sites": [["Ag", "2a", 0, 0, 0], ["Ag", "4h", 0, 0.2556, 0.5], ["Ag", "4i", 0.2706, 0, 0.0216], ["Br", "4i", 0.0452, 0, 0.3467], ["Br", "4i", 0.4462, 0, 0.6513], ["Br", "8j", 0.1995, 0.2517, 0.1587]], "relaxed_in": "r²SCAN+rVV10", "starting_structure": "a calculated one from the Alexandria database"}, "values": {"band_gap_eV": 0.0, "sizes_of_the_largest_moments_within_atomic_spheres_μB": {"Ag": 0.27, "Br": 0.23}}, "ground_state": {"method": "r²SCAN+rVV10", "program": "dft", "energy_above_hull_meV_per_atom": 18, "band_gap_eV": 0.0, "magnetic_order": "antiferromagnetic"}, "run_times": {"this_property": ["HSE06 single point with band energies (26 atoms, 18 k-points, bands at 11 k-points, spin-polarised): 16 min on 32 vCPUs (AMD EPYC).", "PBEsol+U single point (26 atoms, 4 k-points, spin-polarised): 7 s on 4 vCPUs (AMD EPYC).", "HSE06 single point (26 atoms, 18 k-points, spin-polarised): 49 s on 32 vCPUs (AMD EPYC).", "Together these used 9.0 vCPU-hours."]}}